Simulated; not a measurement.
{"formula": "Li3TcH7", "space_group": "P1", "property": "magnetic ground state among collinear orders", "method": {"name": "r²SCAN", "program": "dft", "known_error": "On insulators without a U in our tests, it told rightly whether a magnet has a net moment or is an antiferromagnet in 124 of 135, missed measured ordered moments by 0.4 μB on average, and gave an order to 9 of 22 that really have none. Its competing phases and elements may have used any of our builds. Put on one zero, their energies agreed within 0.13 meV per atom in nine of ten, but about one magnetic run in fifty ended in another state."}, "notes": ["The moments are spins alone, and a site's is that within a sphere whose radius is about 0.4 of its atom's shortest bond."], "caution": "Some of these results are doubtful; see the notes after them.", "values": {"magnetic_order": "antiferromagnetic", "kind_of_order_is_decided_in_this_method": true, "net_moment_μB_per_formula_unit": 0.0, "site_moments_μB": {"Tc": [0.29, -0.29]}, "list_of_orders": [{"order": "the ground state's order (spins opposed in all of the Tc–Tc pairs at 4.62 Å, none at 4.96 Å and half at 5.04 Å)", "energy_meV_per_magnetic_atom": -22}, {"order": "spins opposed in all of the Tc–Tc pairs at 4.62 Å, all at 4.96 Å and none at 5.04 Å", "energy_meV_per_magnetic_atom": -21}, {"order": "spins opposed in all of the Tc–Tc pairs at 4.62 Å, all at 4.96 Å and all at 5.04 Å", "energy_meV_per_magnetic_atom": -15.9}, {"order": "spins opposed in none of the Tc–Tc pairs at 4.62 Å, none at 4.96 Å and all at 5.04 Å", "energy_meV_per_magnetic_atom": -12.9}, {"order": "parallel spins", "energy_meV_per_magnetic_atom": 0}]}, "structure": {"cell": {"a": 4.621, "b": 4.951, "c": 4.959, "alpha": 116.44, "beta": 94.62, "gamma": 114}, "sites": [["Li", "1a", 0, 0, 0], ["Li", "1a", 0.2031, 0.4737, 0.7586], ["Li", "1a", 0.6698, 0.4884, 0.3006], ["Tc", "1a", 0.38, 0.9449, 0.4964], ["H", "1a", 0.0335, 0.9733, 0.3918], ["H", "1a", 0.0856, 0.7163, 0.605], ["H", "1a", 0.2028, 0.5167, 0.1933], ["H", "1a", 0.3881, 0.2221, 0.8547], ["H", "1a", 0.4099, 0.9779, 0.1745], ["H", "1a", 0.6029, 0.8607, 0.7149], ["H", "1a", 0.6912, 0.3585, 0.6473]], "relaxed_in": "r²SCAN", "starting_structure": "a calculated one from the Alexandria database"}, "ground_state": {"method": "r²SCAN", "program": "dft", "energy_above_hull_meV_per_atom": 78}, "notes_on_the_results": {"notes": ["By their coarse meshes of k-points, the list's energies can be several meV off.", "The crystal's relaxation began in space group Cm with 11 atoms in the primitive cell, and didn't keep that symmetry.", "Spins are opposed in all of the Tc–Tc pairs at 4.62 Å and in none at 4.96 Å. The spins form alternating (100) layers, 4.0 Å apart.", "This is the lowest state found from 16 collinear starts. The list's distances and energies, per Tc, are from rougher runs with fewer k-points, on one structure from earlier in the search, far from the final one. With the two compared states relaxed and with the full k-points, this state lies 101 meV per Tc below the state without moments.", "This order ends lower than in the list, after a relaxation that strains the crystal by up to 1.8% and shifts atoms by up to 0.37 Å.", "Parallel spins lie much closer to this order in the list than the final runs imply. So the final difference may be too large for a coupling of the spins.", "Where a spin is spread over several atoms, as here, the gap in r²SCAN was typically about half of HSE06's in our tests."]}}